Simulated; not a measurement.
{"formula": "NbWMo6", "space_group": "P4/mmm", "property": "optical response and colour of a metal", "method": {"name": "r²SCAN", "program": "dft", "known_error": "In our tests on 21 metals, its reflectance near 633 nm missed the measured one by 4 percentage points in the median, but by 19 to 28 in copper, TiN and AuAl₂, and in an earlier test by 38 in VN."}, "notes": ["The spectrum is that of independent particles, without local fields or spin–orbit coupling. The free electrons' damping isn't calculated, but taken as 0.1 eV. The transitions between bands are smeared by 0.1 eV, and their lifetimes, which would smooth peaks and dips, are left out.", "A reflectance is a flat surface's at normal incidence, and the colour is that of its mirror reflection in daylight. They and ε are means over polarisations. The film is free-standing and has that mean ε, and the sunlight is AM1.5G. The sphere is far smaller than the wavelength, and a value for a range is a mean over photon energy.", "The lowest plasmon is taken as the first energy at which ε₁ rises through zero with an ε₂ under 2, or under 5 if that zero is sharp. The strongest peak of energy loss can lie far higher. Over 8 eV ε₁ often grazes zero, so the plasmon can be many eV wide, and another zero could have counted. Its energy hasn't been tested against measurement."], "structure": {"cell": {"a": 4.482, "c": 6.341}, "sites": [["Nb", "1a", 0, 0, 0], ["W", "1d", 0.5, 0.5, 0.5], ["Mo", "1b", 0, 0, 0.5], ["Mo", "1c", 0.5, 0.5, 0], ["Mo", "4i", 0, 0.5, 0.2522]], "relaxed_in": "r²SCAN", "starting_structure": "a calculated one from the Open Quantum Materials Database"}, "values": {"unscreened_plasma_energy_of_free_electrons_eV": 6.56, "polarisation_of_plasmon_and_onset": "none, as they are those of the mean ε", "lowest_plasmon_eV": 11.07, "interband_onset_eV": null, "reflectance_percent": {"450 nm": 59, "550 nm": 58, "633 nm": 60, "650 nm": 60}, "permittivity_at_633_nm": {"ε1": -1.1, "ε2": 28}, "interband_ε2": {"0.5 eV": 63, "0.75 eV": 30, "1 eV": 28, "1.25 eV": 29, "1.5 eV": 34, "2 eV": 27, "3 eV": 23, "5 eV": 24}, "plasmonic_quality_−ε1/ε2_at_633_nm": 0.04, "colour_CIELAB": {"L*": 81, "a*": 1, "b*": -1, "C*": 1}, "sunlight_absorbed_by_an_opaque_piece_percent": 34, "daylight_through_a_10_nm_film_percent": 15, "width_of_hyperbolic_range_eV": 0.0, "absorption_of_a_small_sphere_in_water_um2_per_um3": {"400 to 700 nm": 9.7, "700 to 1350 nm": 4.0}, "mean_interband_ε2_from_800_to_2500_nm": 32}, "ground_state": {"method": "r²SCAN", "program": "dft", "energy_above_hull_meV_per_atom": 5, "magnetic_order": "none"}, "notes_on_the_results": {"notes": ["The free electrons' plasma energy is 6.56 eV (6.5 across c and 6.6 along c). The mean ε₁ first rises through zero at 2.04 eV, but with an ε₂ of 28 that is too damped to count as a plasmon. The lowest zero that is sharp, or has little loss, is the plasmon at 11.07 eV.", "Up to 8 eV, the mean ε₂ of the transitions between bands has a local peak of 25 at 4.7 eV. It is already over 1 at 0.3 eV, the lowest energy that is looked at, so no onset is given. A clear window, in which it stays under 1 just above the plasmon, is looked for only where the plasmon lies under 5 eV.", "The absorption of a small sphere of it in water has no strong, clear peak between 0.5 and 5 eV, but rises to 20 μm² per μm³ by 5 eV. The sphere's plasmon needs ε₁ near −3.5 and a small ε₂.", "From 2.03 eV to 2.09 eV, ε₁ is negative for one polarisation and positive for another. But to count as hyperbolic it has to be larger in size than ε₂ in both, and no such range is 0.05 eV wide. Within that stretch it comes nearest at 2.05 eV, where ε is 0.36 + 27i across c and −0.35 + 29i along c."]}, "run_times": {"this_property": ["r²SCAN single point with independent-particle optics (8 atoms, 490 k-points, 79 empty bands, k·p interpolation between the k-points): 30 min on 4 vCPUs (AMD EPYC)."]}}